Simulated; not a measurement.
{"series": "Water molecules in amorphous In₂O₃", "what_changes": "the site", "about": "These values are gathered from the members' own records, and the series may have further members that aren't given here. A pair of members is compared in the methods that have both. The methods disagree on it if two put it in opposite orders, each by more than any stated margin, and it's otherwise too close to tell if one is within that margin. Signs are counted likewise. A percentage is null where the mean size is within the margin. Agreement between methods doesn't show that they're right.", "quantities": [{"quantity": "the formation energy at charge 0, as two hydroxyls, in eV", "methods_and_checks": ["Plane-wave PAW DFT in our DFT code, in periodic amorphous cells of about 72 metal atoms that a learned potential quenched and r²SCAN relaxed. r²SCAN found the structures, and the hybrids are single points there. DD-PBE0 has 1/ε∞ of exact exchange, and HISS is a double range-separated hybrid. Each site is an O that was chosen beside its cell's widest void. \"HSE06, relaxed\" is no single point, but has each structure converged again in HSE06. At each charge DFT relaxed starting structures about the site. Where a first round of those gave a form of the wanted sort, with an even number of electrons, a learned potential proposed more. The lowest form of that sort was taken, which needn't be the lowest in the cell. Where hops were searched, it then settled, step by step, into any lower minimum that it reaches with its charge kept, either over less than 0.2 eV or, if that minimum is no hop away, by a way no higher than its lowest hop. The film wasn't annealed about it. Only the neutral molecule was searched, whole or split into two hydroxyls. For those, each H in turn was also tried on every O within 6 Å of the chosen one, so they needn't be neighbours. The first starts lay within about 3.5 Å of the chosen O, and were followed wherever they relaxed to. No dispersion correction was added, which would lower a molecule's energy in the film. Its turning and rattling are treated as harmonic vibrations, which is crude in a wide void. A formation energy counts from the free molecule at rest. A site that has no such form, as one that traps nothing, has no value. At 30 sites of ten such defects in three compositions, r²SCAN's search was repeated with up to twice the starts and other random shakes. Of their 55 forms, 51 kept their energy within 0.05 eV. The other four differed by 0.3 to 0.5 eV (20 to 35% of r²SCAN's mean gap), two each way, so a search can miss a lower form. In cells four times as large, relaxed again in r²SCAN at the lower cutoff and with no new search, 55 formation energies moved by 0.13 eV, and 39 levels by 0.12 (root mean squares; both about 9% of that gap). Those of charged added O, of two holes and of two trapped electrons moved by up to 0.5. At the same structures, 16 r²SCAN levels differed in VASP by 0.04 eV, and 47 formation energies by 0.08 (root mean squares; 3 and 6% of that gap). No energy or level of this defect in an amorphous film was compared with a measurement, so those and their trends with composition are unchecked. In crystals, the enthalpies of making Zn(OH)₂, GaOOH and In(OH)₃ from their metals' oxides and water vapour were compared with measured ones, at 298 K and with r²SCAN's harmonic modes. HSE06's were 20% off (0.14 eV for each H₂O; a root mean square), within our bar of 0.2 eV, DD-PBE0's 19%, HISS's 18% and r²SCAN's 6%. HSE06's changes between metals were off by 97% of the measured changes (0.2 eV), which misses our bar of 50%, mostly as it binds GaOOH's water too weakly. The other hybrids' were about as far off, and r²SCAN's by 25%."], "members": [{"member": "cell 1, site 159"}, {"member": "cell 2, site 115", "r²SCAN": -1.45, "HSE06": -1.19, "DD-PBE0": -1.2, "HISS": -1.4, "HSE06, relaxed": -1.2}, {"member": "cell 3, site 151", "HSE06": -0.9, "DD-PBE0": -0.92, "HISS": -0.95, "HSE06, relaxed": -0.9}, {"member": "cell 4, site 80", "HSE06": -1.47, "DD-PBE0": -1.48, "HSE06, relaxed": -1.46}, {"member": "cell 5, site 140", "r²SCAN": -1.22, "HSE06": -0.86, "DD-PBE0": -0.88, "HISS": -1.02}, {"member": "cell 6, site 127", "r²SCAN": -1.05, "HSE06": -0.68, "DD-PBE0": -0.7, "HISS": -0.84, "HSE06, relaxed": -0.67}, {"member": "cell 7, site 117", "r²SCAN": -1.63, "HSE06": -1.23, "DD-PBE0": -1.24, "HISS": -1.29, "HSE06, relaxed": -1.26}]}, {"quantity": "the formation energy at charge 0, as a whole molecule, in eV", "methods_and_checks": ["Plane-wave PAW DFT in our DFT code, in periodic amorphous cells of about 72 metal atoms that a learned potential quenched and r²SCAN relaxed. r²SCAN found the structures, and the hybrids are single points there. DD-PBE0 has 1/ε∞ of exact exchange, and HISS is a double range-separated hybrid. Each site is an O that was chosen beside its cell's widest void. \"HSE06, relaxed\" is no single point, but has each structure converged again in HSE06. At each charge DFT relaxed starting structures about the site. Where a first round of those gave a form of the wanted sort, with an even number of electrons, a learned potential proposed more. The lowest form of that sort was taken, which needn't be the lowest in the cell. Where hops were searched, it then settled, step by step, into any lower minimum that it reaches with its charge kept, either over less than 0.2 eV or, if that minimum is no hop away, by a way no higher than its lowest hop. The film wasn't annealed about it. Only the neutral molecule was searched, whole or split into two hydroxyls. For those, each H in turn was also tried on every O within 6 Å of the chosen one, so they needn't be neighbours. The first starts lay within about 3.5 Å of the chosen O, and were followed wherever they relaxed to. No dispersion correction was added, which would lower a molecule's energy in the film. Its turning and rattling are treated as harmonic vibrations, which is crude in a wide void. A formation energy counts from the free molecule at rest. A site that has no such form, as one that traps nothing, has no value. At 30 sites of ten such defects in three compositions, r²SCAN's search was repeated with up to twice the starts and other random shakes. Of their 55 forms, 51 kept their energy within 0.05 eV. The other four differed by 0.3 to 0.5 eV (20 to 35% of r²SCAN's mean gap), two each way, so a search can miss a lower form. In cells four times as large, relaxed again in r²SCAN at the lower cutoff and with no new search, 55 formation energies moved by 0.13 eV, and 39 levels by 0.12 (root mean squares; both about 9% of that gap). Those of charged added O, of two holes and of two trapped electrons moved by up to 0.5. At the same structures, 16 r²SCAN levels differed in VASP by 0.04 eV, and 47 formation energies by 0.08 (root mean squares; 3 and 6% of that gap). No energy or level of this defect in an amorphous film was compared with a measurement, so those and their trends with composition are unchecked. In crystals, the enthalpies of making Zn(OH)₂, GaOOH and In(OH)₃ from their metals' oxides and water vapour were compared with measured ones, at 298 K and with r²SCAN's harmonic modes. HSE06's were 20% off (0.14 eV for each H₂O; a root mean square), within our bar of 0.2 eV, DD-PBE0's 19%, HISS's 18% and r²SCAN's 6%. HSE06's changes between metals were off by 97% of the measured changes (0.2 eV), which misses our bar of 50%, mostly as it binds GaOOH's water too weakly. The other hybrids' were about as far off, and r²SCAN's by 25%."], "members": [{"member": "cell 1, site 159", "r²SCAN": -0.75, "HSE06": -0.5, "DD-PBE0": -0.51, "HISS": -0.72, "HSE06, relaxed": -0.5}, {"member": "cell 2, site 115", "r²SCAN": -0.88, "HSE06": -0.47, "DD-PBE0": -0.49, "HISS": -0.51, "HSE06, relaxed": -0.48}, {"member": "cell 3, site 151", "HSE06": -0.54, "DD-PBE0": -0.56, "HISS": -0.69, "HSE06, relaxed": -0.56}, {"member": "cell 4, site 80", "r²SCAN": -0.68, "HSE06": -0.61, "DD-PBE0": -0.61, "HISS": -0.99, "HSE06, relaxed": -0.61}, {"member": "cell 5, site 140", "r²SCAN": -0.14, "HSE06": 0.09, "DD-PBE0": 0.08, "HISS": -0.12, "HSE06, relaxed": 0.14}, {"member": "cell 6, site 127", "r²SCAN": -0.83, "HSE06": -0.58, "DD-PBE0": -0.59, "HISS": -0.75, "HSE06, relaxed": -0.57}, {"member": "cell 7, site 117", "r²SCAN": -0.94, "HSE06": -0.63, "DD-PBE0": -0.64, "HISS": -0.69, "HSE06, relaxed": -0.66}]}, {"quantity": "the energy of the lowest two hydroxyls over the lowest whole molecule's, in eV", "methods_and_checks": ["Plane-wave PAW DFT in our DFT code, in periodic amorphous cells of about 72 metal atoms that a learned potential quenched and r²SCAN relaxed. r²SCAN found the structures, and the hybrids are single points there. DD-PBE0 has 1/ε∞ of exact exchange, and HISS is a double range-separated hybrid. Each site is an O that was chosen beside its cell's widest void. \"HSE06, relaxed\" is no single point, but has each structure converged again in HSE06. At each charge DFT relaxed starting structures about the site. Where a first round of those gave a form of the wanted sort, with an even number of electrons, a learned potential proposed more. The lowest form of that sort was taken, which needn't be the lowest in the cell. Where hops were searched, it then settled, step by step, into any lower minimum that it reaches with its charge kept, either over less than 0.2 eV or, if that minimum is no hop away, by a way no higher than its lowest hop. The film wasn't annealed about it. Only the neutral molecule was searched, whole or split into two hydroxyls. For those, each H in turn was also tried on every O within 6 Å of the chosen one, so they needn't be neighbours. The first starts lay within about 3.5 Å of the chosen O, and were followed wherever they relaxed to. No dispersion correction was added, which would lower a molecule's energy in the film. Its turning and rattling are treated as harmonic vibrations, which is crude in a wide void. A formation energy counts from the free molecule at rest. A site that has no such form, as one that traps nothing, has no value. At 30 sites of ten such defects in three compositions, r²SCAN's search was repeated with up to twice the starts and other random shakes. Of their 55 forms, 51 kept their energy within 0.05 eV. The other four differed by 0.3 to 0.5 eV (20 to 35% of r²SCAN's mean gap), two each way, so a search can miss a lower form. In cells four times as large, relaxed again in r²SCAN at the lower cutoff and with no new search, 55 formation energies moved by 0.13 eV, and 39 levels by 0.12 (root mean squares; both about 9% of that gap). Those of charged added O, of two holes and of two trapped electrons moved by up to 0.5. At the same structures, 16 r²SCAN levels differed in VASP by 0.04 eV, and 47 formation energies by 0.08 (root mean squares; 3 and 6% of that gap). No energy or level of this defect in an amorphous film was compared with a measurement, so those and their trends with composition are unchecked. In crystals, the enthalpies of making Zn(OH)₂, GaOOH and In(OH)₃ from their metals' oxides and water vapour were compared with measured ones, at 298 K and with r²SCAN's harmonic modes. HSE06's were 20% off (0.14 eV for each H₂O; a root mean square), within our bar of 0.2 eV, DD-PBE0's 19%, HISS's 18% and r²SCAN's 6%. HSE06's changes between metals were off by 97% of the measured changes (0.2 eV), which misses our bar of 50%, mostly as it binds GaOOH's water too weakly. The other hybrids' were about as far off, and r²SCAN's by 25%."], "members": [{"member": "cell 1, site 159", "r²SCAN": -1.0}, {"member": "cell 2, site 115", "r²SCAN": -0.57, "HSE06": -0.71, "DD-PBE0": -0.71, "HISS": -0.89, "HSE06, relaxed": -0.72}, {"member": "cell 3, site 151", "r²SCAN": -0.5, "HSE06": -0.35, "DD-PBE0": -0.37, "HISS": -0.26, "HSE06, relaxed": -0.33}, {"member": "cell 4, site 80", "r²SCAN": -1.07, "HSE06": -0.86, "HISS": -0.76}, {"member": "cell 5, site 140", "r²SCAN": -1.08, "HSE06": -0.95, "DD-PBE0": -0.96, "HISS": -0.9}, {"member": "cell 6, site 127", "r²SCAN": -0.22, "HSE06": -0.11, "DD-PBE0": -0.11, "HISS": -0.1, "HSE06, relaxed": -0.11}, {"member": "cell 7, site 117", "r²SCAN": -0.69, "HSE06": -0.6, "DD-PBE0": -0.61, "HISS": -0.6, "HSE06, relaxed": -0.6}]}]}